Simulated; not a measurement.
{"formula": "NaMnF3", "space_group": "Pnma", "property": "electronic permittivity and Born charges", "method": {"name": "HSE06 perturbation theory, with the ions held, on the structure from r²SCAN+U (U = 1.7 eV on Mn), in its magnetic order", "program": "dft", "known_error": "In our tests of HSE06 on 15 magnetic insulators, beside four in which it gave no value or didn't finish, the electronic permittivity was typically 6% from the measured one, and no crystal's mean error was much over 10%, except in two compounds of Eu, whose values were 20 and 51% too high."}, "notes": ["The indices and the reflectance, at normal incidence, hold well below the gap and above the vibrations, and the polarisability is by Clausius and Mossotti's relation. A single permittivity is a mean over directions, and the single index and the reflectance follow from the mean electronic permittivity. The principal indices are listed lowest first, and the birefringence is their spread.", "Tensors have x along a and y in the plane of a and b, and a Born tensor is that of the atom at its site's listed position, with a row for each direction of the field. An element's sites are numbered in the structure's order.", "The structure's stability wasn't tested in HSE06.", "The remaining notes are on the crystal's structure and ground state.", "In our tests on five chlorides and bromides, the gap in r²SCAN with a U was up to 1.5 eV too narrow. We have tested no fluoride, whose gap may be several eV too narrow.", "r²SCAN+U can choose the wrong magnetic order, or give one to a crystal that really has none."], "structure": {"cell": {"a": 5.756, "b": 7.968, "c": 5.506}, "sites": [["Na", "4c", 0.0616, 0.25, 0.5182], ["Mn", "4a", 0, 0, 0], ["F", "4c", 0.4428, 0.25, 0.3757], ["F", "8d", 0.1951, 0.5656, 0.3098]], "relaxed_in": "r²SCAN+U (U = 1.7 eV on Mn)", "starting_structure": "a measured one from the Crystallography Open Database"}, "values": {"electronic_permittivity": 2.11, "refractive_index": 1.45, "principal_refractive_indices": [1.452, 1.453, 1.455], "birefringence": 0.002, "reflectance_below_the_gap": 0.034, "electronic_polarisability_Å3_per_formula_unit": 4.08, "electronic_permittivity_tensor": [[2.12, 0, 0], [0, 2.11, 0], [0, 0, 2.11]], "born_charges_e": [{"site": "Na", "mean": 1.09, "tensor": [[1.09, 0, -0.03], [0, 1.09, 0], [-0.01, 0, 1.08]]}, {"site": "Mn", "mean": 2.3, "tensor": [[2.32, -0.04, 0.06], [-0.08, 2.28, 0.08], [-0.09, -0.12, 2.29]]}, {"site": "F1", "mean": -1.12, "tensor": [[-0.84, 0, 0.01], [0, -1.61, 0], [-0.03, 0, -0.92]]}, {"site": "F2", "mean": -1.13, "tensor": [[-1.28, 0.03, -0.38], [0.03, -0.88, -0.01], [-0.38, -0.01, -1.23]]}]}, "measured": ["Measured: refractive index 1.425 (powder, at 589 nm, grain immersion in white light)."], "ground_state": {"method": "r²SCAN+U", "program": "dft", "energy_above_hull_meV_per_atom": 0, "magnetic_order": "antiferromagnetic"}, "run_times": {"this_property": ["HSE06 single point (20 atoms, 12 k-points, spin-polarised): 21 s on 16 vCPUs (AMD EPYC).", "HSE06 DFPT permittivity and Born charges with their ground state (20 atoms, 12 k-points, further k-points of its own for the field's response, spin-polarised): 5.4 min on 16 vCPUs (AMD EPYC).", "Together these used 91 vCPU-minutes."]}}